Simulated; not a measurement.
{"formula": "AgMnF6", "space_group": "P-1", "property": "effective masses", "method": {"name": "r²SCAN+U without spin–orbit coupling or phonons, as the bare bands' conductivity masses, averaged over each edge's carriers at 300 K", "program": "The DFT code and BoltzTraP2 26.3.1"}, "notes": ["A carrier's mass is the harmonic mean over directions.", "The distance to the next band is the least at one k-point, among the states within 0.1 eV of the edge.", "A density-of-states mass is that of one band with both spins which would hold as many carriers.", "The moments are held in their order, which a real crystal may have lost at 300 K. Another order, even of nearly the same energy, can halve or double a heavy mass.", "These masses can depend strongly on the U, and with the same U two codes differed by a quarter in one of our tests. Real carriers in such a crystal may hop as small polarons, which are left out.", "Coordinates of k are in the reciprocal axes of the conventional cell.", "The remaining notes are on the crystal's structure and ground state.", "r²SCAN+U can choose the wrong magnetic order, or give one to a crystal that really has none."], "caution": "Some of these results are doubtful; see the notes after them.", "values": {"electron_mass_mₑ": 3.2, "electron_masses_by_direction_mₑ": {"at 42° from a": 1.9, "at 44° from c": 2.8, "at 8° from the normal to the ac plane": 21}, "electron_density_of_states_mass_mₑ": 2.8, "effective_density_of_conduction_states_at_300_K_per_cm3": 1.2e+20, "conduction_bottom_at": "zone-boundary point k = (0, 0.5, 0)", "distance_to_the_next_conduction_band_of_its_spin_eV": 2.15, "distance_to_the_conduction_bottom_of_the_other_spin_eV": 2.69, "hole_mass_mₑ": 12, "hole_masses_by_direction_mₑ": {"at 14° from the normal to the ac plane": 7.4, "at 8° from a": 10, "at 13° from c": 46}, "hole_density_of_states_mass_mₑ": 6.9, "effective_density_of_valence_states_at_300_K_per_cm3": 4.5e+20, "valence_top_at": "zone-boundary point k = (0, 0.5, 0.5)", "distance_to_the_next_valence_band_of_its_spin_eV": 0.63, "distance_to_the_valence_top_of_the_other_spin_eV": 0.34}, "structure": {"cell": {"a": 4.91, "b": 5.148, "c": 5.296, "alpha": 65.93, "beta": 89.32, "gamma": 59.11}, "sites": [["Ag", "1a", 0, 0, 0], ["Mn", "1f", 0.5, 0, 0.5], ["F", "2i", 0.1194, 0.1549, 0.2704], ["F", "2i", 0.2668, 0.1631, 0.7313], ["F", "2i", 0.4484, 0.4024, 0.2884]], "relaxed_in": "r²SCAN+U (U = 1.7 eV on Mn)", "starting_structure": "a calculated one, made by putting other elements into a structure from the Materials Project or the Crystallography Open Database and relaxing it with the learned potential PET-OMat"}, "ground_state": {"method": "r²SCAN+U", "program": "dft", "energy_above_hull_meV_per_atom": 0, "magnetic_order": "ferrimagnetic"}, "notes_on_the_results": {"notes": ["The gap of these bands, 0.62 eV, is well under HSE06's, 2.29, but HSE06 can overstate the gaps of such compounds, so either may be the nearer.", "The remaining notes are on the crystal's structure and ground state.", "The crystal has moments on Ag, which has no U, and in our tests on such compounds the gap in r²SCAN+U was typically a third of HSE06's."], "on_the_method": {"known_error": "We have no test on magnets or on bands as narrow as its electrons' and holes', whose masses depend strongly on the functional and the U, and whose real carriers often hop as small polarons."}}, "run_times": {"this_property": ["r²SCAN+U single point with band energies, 4 runs (8 atoms, 384 k-points, spin-polarised): from 15 s (bands at 282 k-points) to 19 s (bands at 311 k-points) on 16 vCPUs (AMD EPYC), summing to 65 s.", "BoltzTraP2, band interpolation and Boltzmann transport (8 atoms, 4 bands, 553 irreducible k-points): 6 s on 4 vCPUs (Intel Xeon).", "Together these used 18 vCPU-minutes."]}}